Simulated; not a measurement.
{"formula": "Rb2VSe5", "space_group": "C2", "property": "orbital make-up of the electronic states", "method": {"name": "r²SCAN+rVV10, with Löwdin's projections of the states", "program": "our DFT code", "known_error": "In our tests on 61 crystals, our DFT code and VASP agreed within 0.05 eV on a centre and 1 point on a share nine times in ten, but another choice of orbitals often changes a share by 10 to 60% of itself, and typically moves a centre by 0.1 eV, or by 0.3 for an early metal's d and 0.7 for a metal's p."}, "notes": ["Our DFT code projects the states on free atoms' orbitals, made orthogonal by Löwdin's method, and our own script averages over energy, so counts and shares are approximate.", "A shell's centre is the mean energy of the middle 80% of its filled states, over all its element's atoms, and its marks are the means around their 10% and 90% points. Its count includes its share of the bonds, so a formally empty shell has one too.", "Energies are from the valence-band top, and states are counted down to −17 eV. A shell may have gaps between its marks, so its centre is a mean and needn't be a level. Weight in a distant band can pull a mark far out, and the centre too.", "The shares of the highest filled and the lowest empty state are means over any states that are degenerate with them. Those within 0.3 eV can differ, since a flatter band nearby can outweigh that state.", "The rest of the states lies in shells that aren't named, such as most elements' outer s, or in no orbital, as between the atoms. Most metals' empty p shells aren't projected on, so their neighbours' counts and shares take in part of that weight.", "These states are calculated without spin–orbit coupling, which would split Rb 4p and Se 4p.", "The remaining notes are on the crystal's structure and ground state.", "Without a U, the gap in r²SCAN+rVV10 of a compound with moments on an open d shell can be several times too narrow.", "r²SCAN+rVV10 can choose the wrong magnetic order, or give one to a crystal that really has none."], "values": {"filled_shells": {"Rb 4p": {"electrons_per_atom": 6.0, "centre_eV": -10.73, "lower_mark_eV": -10.9, "upper_mark_eV": -10.6}, "V 3d": {"electrons_per_atom": 3.7, "centre_eV": -1.96, "lower_mark_eV": -4.9, "upper_mark_eV": -0.4}, "Se 4p": {"electrons_per_atom": 4.5, "centre_eV": -2.35, "lower_mark_eV": -5.0, "upper_mark_eV": -0.6}}, "shares_within_0.3_eV_of_the_valence_band_top_percent": {"Se 4p": 74, "V 3d": 23, "the rest": 3}, "shares_within_0.3_eV_of_the_conduction_band_bottom_percent": {"Se 4p": 50, "V 3d": 39, "the rest": 10}, "shares_of_the_highest_filled_state_percent": {"Se 4p": 91, "V 3d": 6, "the rest": 3}, "shares_of_the_lowest_empty_state_percent": {"Se 4p": 66, "V 3d": 21, "the rest": 14}}, "structure": {"cell": {"a": 15.102, "b": 6.851, "c": 5.193, "beta": 107.16}, "sites": [["Rb", "4c", 0.1551, 0, 0.6459], ["V", "2a", 0, 0.3849, 0], ["Se", "2a", 0, 0.0559, 0], ["Se", "4c", 0.1155, 0.5497, 0.3653], ["Se", "4c", 0.1328, 0.471, 0.8332]], "relaxed_in": "r²SCAN+rVV10", "starting_structure": "a calculated one from the Alexandria database"}, "ground_state": {"method": "r²SCAN+rVV10", "program": "our DFT code", "energy_above_hull_meV_per_atom": 56, "magnetic_order": "antiferromagnetic"}, "notes_on_the_results": {"notes": ["The highest energy at which Rb 4p holds most of the states is −10.42 eV, and the next band begins 4.65 eV above that."]}, "run_times": {"this_property": ["Our DFT code, r²SCAN+rVV10 single point with density of states (16 atoms, 75 k-points, 486-point k-mesh for the density of states, spin-polarised): 5.2 min on 16 vCPUs (Intel Xeon)."]}}